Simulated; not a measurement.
{"formula": "Ba3SrSb2O9", "space_group": "P-1", "property": "infrared spectrum", "method": {"name": "r²SCAN, from the harmonic vibrations at Γ and the Born charges", "program": "dft", "known_error": "In our tests of r²SCAN on 200 measured infrared and Raman lines of 41 crystals, half of the frequencies were within 1.6% and nine in ten within 7%, soft ones worst, but no intensity was compared with a measurement."}, "notes": ["By symmetry, the optical modes are 42Ag, seen in Raman spectra alone; and 45Au, seen in infrared spectra alone.", "Only a few kinds of bond are examined in naming a mode's motion, so it may also stretch others.", "The lines are at their harmonic, transverse frequencies. Stability away from Γ wasn't calculated. Intensities are areas, averaged over directions and for a mole of the formula as it's written. A relative one has the largest as 100, and is null where symmetry forbids the line. Only the main shares of the kinetic energy are given.", "The values leave out spin–orbit coupling.", "The remaining notes are on the crystal's structure and ground state.", "The gap in r²SCAN is typically 20 to 30% too narrow, by our tests."], "caution": "Some of these results are doubtful; see the notes after them.", "structure": {"cell": {"a": 6.114, "b": 6.118, "c": 15.173, "alpha": 90.17, "beta": 91.99, "gamma": 119.79}, "sites": [["Ba", "2i", 0.0115, 1.005, 0.2498], ["Ba", "2i", 0.3087, 0.6465, 0.9067], ["Ba", "2i", 0.3567, 0.6781, 0.5976], ["Sr", "1a", 0, 0, 0], ["Sr", "1b", 0, 0, 0.5], ["Sb", "2i", 0.3087, 0.6493, 0.344], ["Sb", "2i", 0.3591, 0.6874, 0.1562], ["O", "2i", 0.0542, 0.5641, 0.2346], ["O", "2i", 0.0815, 0.327, 0.3939], ["O", "2i", 0.1761, 0.8421, 0.3981], ["O", "2i", 0.1774, 0.3999, 0.0767], ["O", "2i", 0.2756, 0.908, 0.0906], ["O", "2i", 0.3131, 0.1996, 0.891], ["O", "2i", 0.4151, 0.2602, 0.5713], ["O", "2i", 0.4378, 0.486, 0.2544], ["O", "2i", 0.5151, 0.9468, 0.2612]], "relaxed_in": "r²SCAN", "starting_structure": "a measured one from the Crystallography Open Database"}, "values": {"infrared_active_lines": 45, "strongest_line_cm-1": 501, "its_intensity_km_per_mol": 819, "total_intensity_km_per_mol": 9225, "highest_polar_longitudinal_frequency_cm-1": 742, "lines": [{"frequency_cm-1": 26, "symmetry": "Au", "relative_intensity": 2, "raman_active": false, "kinetic_energy": "O 35%, Ba 33%, Sb 20%"}, {"frequency_cm-1": 37, "symmetry": "Ag", "relative_intensity": null, "raman_active": true, "kinetic_energy": "Ba 59%, O 29%"}, {"frequency_cm-1": 42, "symmetry": "Au", "relative_intensity": 1, "raman_active": false, "kinetic_energy": "Ba 47%, O 22%, Sb 18%"}, {"frequency_cm-1": 52, "symmetry": "Ag", "relative_intensity": null, "raman_active": true, "kinetic_energy": "Ba 67%, O 20%"}, {"frequency_cm-1": 52, "symmetry": "Ag", "relative_intensity": null, "raman_active": true, "kinetic_energy": "Ba 50%, O 38%"}, {"frequency_cm-1": 55, "symmetry": "Ag", "relative_intensity": null, "raman_active": true, "kinetic_energy": "Ba 58%, O 25%, Sb 16%"}, {"frequency_cm-1": 60, "symmetry": "Au", "relative_intensity": 10, "raman_active": false, "kinetic_energy": "Ba 83%"}, {"frequency_cm-1": 69, "symmetry": "Au", "relative_intensity": 27, "raman_active": false, "kinetic_energy": "Ba 66%, O 17%, Sb 15%"}, {"frequency_cm-1": 71, "symmetry": "Ag", "relative_intensity": null, "raman_active": true, "kinetic_energy": "Ba 71%, O 22%"}, {"frequency_cm-1": 74, "symmetry": "Ag", "relative_intensity": null, "raman_active": true, "kinetic_energy": "Ba 72%, O 17%"}, {"frequency_cm-1": 78, "symmetry": "Au", "relative_intensity": 10, "raman_active": false, "kinetic_energy": "Ba 75%, O 20%"}, {"frequency_cm-1": 80, "symmetry": "Ag", "relative_intensity": null, "raman_active": true, "kinetic_energy": "Ba 92%"}, {"frequency_cm-1": 83, "symmetry": "Ag", "relative_intensity": null, "raman_active": true, "kinetic_energy": "Ba 81%"}, {"frequency_cm-1": 84, "symmetry": "Au", "relative_intensity": 2, "raman_active": false, "kinetic_energy": "Ba 83%"}, {"frequency_cm-1": 92, "symmetry": "Au", "relative_intensity": 15, "raman_active": false, "kinetic_energy": "Ba 60%, O 30%"}, {"frequency_cm-1": 95, "symmetry": "Ag", "relative_intensity": null, "raman_active": true, "kinetic_energy": "Ba 69%, O 23%"}, {"frequency_cm-1": 100, "symmetry": "Au", "relative_intensity": 8, "raman_active": false, "kinetic_energy": "Ba 75%, O 15%"}, {"frequency_cm-1": 102, "symmetry": "Ag", "relative_intensity": null, "raman_active": true, "kinetic_energy": "Ba 88%"}, {"frequency_cm-1": 110, "symmetry": "Ag", "relative_intensity": null, "raman_active": true, "kinetic_energy": "Sb 60%, O 26%", "motion": "shifts Sb₂O₉ groups"}, {"frequency_cm-1": 112, "symmetry": "Au", "relative_intensity": 25, "raman_active": false, "kinetic_energy": "Ba 65%, O 19%"}, {"frequency_cm-1": 120, "symmetry": "Ag", "relative_intensity": null, "raman_active": true, "kinetic_energy": "Ba 67%, O 26%"}, {"frequency_cm-1": 120, "symmetry": "Au", "relative_intensity": 21, "raman_active": false, "kinetic_energy": "Ba 56%, O 24%, Sb 15%"}, {"frequency_cm-1": 124, "symmetry": "Au", "relative_intensity": 23, "raman_active": false, "kinetic_energy": "Ba 47%, O 26%, Sb 15%"}, {"frequency_cm-1": 124, "symmetry": "Ag", "relative_intensity": null, "raman_active": true, "kinetic_energy": "O 37%, Ba 36%, Sb 26%"}, {"frequency_cm-1": 139, "symmetry": "Au", "relative_intensity": 1, "raman_active": false, "kinetic_energy": "O 47%, Sr 24%, Ba 23%"}, {"frequency_cm-1": 140, "symmetry": "Ag", "relative_intensity": null, "raman_active": true, "kinetic_energy": "Ba 42%, Sb 32%, O 27%"}, {"frequency_cm-1": 154, "symmetry": "Au", "relative_intensity": 5, "raman_active": false, "kinetic_energy": "O 56%, Sr 23%", "motion": "bends Sb₂O₉ groups"}, {"frequency_cm-1": 159, "symmetry": "Ag", "relative_intensity": null, "raman_active": true, "kinetic_energy": "O 67%, Sb 27%", "motion": "bends Sb₂O₉ groups"}, {"frequency_cm-1": 164, "symmetry": "Ag", "relative_intensity": null, "raman_active": true, "kinetic_energy": "O 73%, Sb 16%", "motion": "turns Sb₂O₉ groups"}, {"frequency_cm-1": 165, "symmetry": "Au", "relative_intensity": 6, "raman_active": false, "kinetic_energy": "Sr 66%, O 21%"}, {"frequency_cm-1": 170, "symmetry": "Au", "relative_intensity": 11, "raman_active": false, "kinetic_energy": "Sr 58%, O 31%"}, {"frequency_cm-1": 171, "symmetry": "Ag", "relative_intensity": null, "raman_active": true, "kinetic_energy": "O 80%", "motion": "bends Sb₂O₉ groups"}, {"frequency_cm-1": 174, "symmetry": "Au", "relative_intensity": 4, "raman_active": false, "kinetic_energy": "O 60%, Sr 35%"}, {"frequency_cm-1": 175, "symmetry": "Au", "relative_intensity": 7, "raman_active": false, "kinetic_energy": "Sr 58%, O 32%"}, {"frequency_cm-1": 189, "symmetry": "Au", "relative_intensity": 22, "raman_active": false, "kinetic_energy": "Sr 63%, O 22%"}, {"frequency_cm-1": 191, "symmetry": "Au", "relative_intensity": 5, "raman_active": false, "kinetic_energy": "O 74%, Sr 16%", "motion": "bends Sb₂O₉ groups"}, {"frequency_cm-1": 194, "symmetry": "Au", "relative_intensity": 30, "raman_active": false, "kinetic_energy": "Sr 56%, O 28%"}, {"frequency_cm-1": 207, "symmetry": "Ag", "relative_intensity": null, "raman_active": true, "kinetic_energy": "Sb 57%, O 43%", "motion": "bends Sb₂O₉ groups"}, {"frequency_cm-1": 213, "symmetry": "Au", "relative_intensity": 12, "raman_active": false, "kinetic_energy": "O 49%, Sr 41%"}, {"frequency_cm-1": 216, "symmetry": "Ag", "relative_intensity": null, "raman_active": true, "kinetic_energy": "O 56%, Sb 43%", "motion": "bends Sb₂O₉ groups"}, {"frequency_cm-1": 223, "symmetry": "Ag", "relative_intensity": null, "raman_active": true, "kinetic_energy": "O 88%", "motion": "bends Sb₂O₉ groups"}, {"frequency_cm-1": 225, "symmetry": "Au", "relative_intensity": 0, "raman_active": false, "kinetic_energy": "Sb 41%, O 39%, Sr 18%", "motion": "bends Sb₂O₉ groups"}, {"frequency_cm-1": 230, "symmetry": "Au", "relative_intensity": 0, "raman_active": false, "kinetic_energy": "Sb 41%, O 35%, Sr 24%"}, {"frequency_cm-1": 244, "symmetry": "Au", "relative_intensity": 0, "raman_active": false, "kinetic_energy": "O 97%", "motion": "bends Sb₂O₉ groups"}, {"frequency_cm-1": 248, "symmetry": "Ag", "relative_intensity": null, "raman_active": true, "kinetic_energy": "O 95%", "motion": "bends Sb₂O₉ groups"}, {"frequency_cm-1": 275, "symmetry": "Ag", "relative_intensity": null, "raman_active": true, "kinetic_energy": "Sb 59%, O 41%", "motion": "bends Sb₂O₉ groups"}, {"frequency_cm-1": 279, "symmetry": "Au", "relative_intensity": 5, "raman_active": false, "kinetic_energy": "O 95%", "motion": "bends Sb₂O₉ groups"}, {"frequency_cm-1": 286, "symmetry": "Au", "relative_intensity": 25, "raman_active": false, "kinetic_energy": "O 93%", "motion": "bends Sb₂O₉ groups"}, {"frequency_cm-1": 290, "symmetry": "Au", "relative_intensity": 4, "raman_active": false, "kinetic_energy": "Sb 61%, O 24%", "motion": "bends Sb₂O₉ groups"}, {"frequency_cm-1": 299, "symmetry": "Ag", "relative_intensity": null, "raman_active": true, "kinetic_energy": "O 97%", "motion": "bends Sb₂O₉ groups"}, {"frequency_cm-1": 302, "symmetry": "Ag", "relative_intensity": null, "raman_active": true, "kinetic_energy": "O 93%", "motion": "bends Sb₂O₉ groups"}, {"frequency_cm-1": 304, "symmetry": "Au", "relative_intensity": 78, "raman_active": false, "kinetic_energy": "O 81%, Sb 17%", "motion": "bends Sb₂O₉ groups"}, {"frequency_cm-1": 314, "symmetry": "Au", "relative_intensity": 75, "raman_active": false, "kinetic_energy": "O 87%", "motion": "bends Sb₂O₉ groups"}, {"frequency_cm-1": 319, "symmetry": "Au", "relative_intensity": 35, "raman_active": false, "kinetic_energy": "O 93%", "motion": "bends Sb₂O₉ groups"}, {"frequency_cm-1": 321, "symmetry": "Ag", "relative_intensity": null, "raman_active": true, "kinetic_energy": "O 98%", "motion": "bends Sb₂O₉ groups"}, {"frequency_cm-1": 326, "symmetry": "Ag", "relative_intensity": null, "raman_active": true, "kinetic_energy": "O 97%", "motion": "bends Sb₂O₉ groups"}, {"frequency_cm-1": 366, "symmetry": "Ag", "relative_intensity": null, "raman_active": true, "kinetic_energy": "O 86%", "motion": "bends Sb₂O₉ groups"}, {"frequency_cm-1": 379, "symmetry": "Au", "relative_intensity": 96, "raman_active": false, "kinetic_energy": "O 73%, Sb 26%", "motion": "bends Sb₂O₉ groups"}, {"frequency_cm-1": 380, "symmetry": "Ag", "relative_intensity": null, "raman_active": true, "kinetic_energy": "O 75%, Sb 24%", "motion": "bends Sb₂O₉ groups"}, {"frequency_cm-1": 387, "symmetry": "Au", "relative_intensity": 83, "raman_active": false, "kinetic_energy": "O 78%, Sb 22%", "motion": "bends Sb₂O₉ groups"}, {"frequency_cm-1": 390, "symmetry": "Ag", "relative_intensity": null, "raman_active": true, "kinetic_energy": "O 83%, Sb 16%", "motion": "bends Sb₂O₉ groups"}, {"frequency_cm-1": 395, "symmetry": "Ag", "relative_intensity": null, "raman_active": true, "kinetic_energy": "O 84%, Sb 15%", "motion": "bends Sb₂O₉ groups"}, {"frequency_cm-1": 396, "symmetry": "Au", "relative_intensity": 2, "raman_active": false, "kinetic_energy": "O 91%", "motion": "bends Sb₂O₉ groups"}, {"frequency_cm-1": 406, "symmetry": "Au", "relative_intensity": 2, "raman_active": false, "kinetic_energy": "O 93%"}, {"frequency_cm-1": 408, "symmetry": "Ag", "relative_intensity": null, "raman_active": true, "kinetic_energy": "O 96%", "motion": "stretches Sb–O antisymmetrically"}, {"frequency_cm-1": 434, "symmetry": "Ag", "relative_intensity": null, "raman_active": true, "kinetic_energy": "O 96%", "motion": "stretches Sb–O antisymmetrically"}, {"frequency_cm-1": 434, "symmetry": "Au", "relative_intensity": 3, "raman_active": false, "kinetic_energy": "O 95%", "motion": "stretches Sb–O antisymmetrically"}, {"frequency_cm-1": 459, "symmetry": "Au", "relative_intensity": 24, "raman_active": false, "kinetic_energy": "O 97%", "motion": "stretches Sb–O"}, {"frequency_cm-1": 461, "symmetry": "Ag", "relative_intensity": null, "raman_active": true, "kinetic_energy": "O 96%", "motion": "stretches Sb–O"}, {"frequency_cm-1": 475, "symmetry": "Au", "relative_intensity": 32, "raman_active": false, "kinetic_energy": "O 95%", "motion": "stretches Sb–O"}, {"frequency_cm-1": 477, "symmetry": "Ag", "relative_intensity": null, "raman_active": true, "kinetic_energy": "O 95%", "motion": "stretches Sb–O"}, {"frequency_cm-1": 501, "symmetry": "Au", "relative_intensity": 100, "raman_active": false, "kinetic_energy": "O 89%", "motion": "stretches Sb–O"}, {"frequency_cm-1": 565, "symmetry": "Ag", "relative_intensity": null, "raman_active": true, "kinetic_energy": "O 88%", "motion": "stretches Sb–O"}, {"frequency_cm-1": 587, "symmetry": "Ag", "relative_intensity": null, "raman_active": true, "kinetic_energy": "O 98%", "motion": "stretches Sb–O symmetrically"}, {"frequency_cm-1": 587, "symmetry": "Au", "relative_intensity": 0, "raman_active": false, "kinetic_energy": "O 98%", "motion": "stretches Sb–O symmetrically"}, {"frequency_cm-1": 641, "symmetry": "Au", "relative_intensity": 74, "raman_active": false, "kinetic_energy": "O 92%", "motion": "stretches Sb–O antisymmetrically"}, {"frequency_cm-1": 647, "symmetry": "Ag", "relative_intensity": null, "raman_active": true, "kinetic_energy": "O 92%", "motion": "stretches Sb–O antisymmetrically"}, {"frequency_cm-1": 650, "symmetry": "Au", "relative_intensity": 71, "raman_active": false, "kinetic_energy": "O 92%", "motion": "stretches Sb–O antisymmetrically"}, {"frequency_cm-1": 655, "symmetry": "Au", "relative_intensity": 56, "raman_active": false, "kinetic_energy": "O 92%", "motion": "stretches Sb–O antisymmetrically"}, {"frequency_cm-1": 656, "symmetry": "Ag", "relative_intensity": null, "raman_active": true, "kinetic_energy": "O 92%", "motion": "stretches Sb–O antisymmetrically"}, {"frequency_cm-1": 658, "symmetry": "Ag", "relative_intensity": null, "raman_active": true, "kinetic_energy": "O 92%", "motion": "stretches Sb–O antisymmetrically"}, {"frequency_cm-1": 663, "symmetry": "Au", "relative_intensity": 55, "raman_active": false, "kinetic_energy": "O 92%", "motion": "stretches Sb–O antisymmetrically"}, {"frequency_cm-1": 667, "symmetry": "Ag", "relative_intensity": null, "raman_active": true, "kinetic_energy": "O 92%", "motion": "stretches Sb–O antisymmetrically"}, {"frequency_cm-1": 705, "symmetry": "Au", "relative_intensity": 54, "raman_active": false, "kinetic_energy": "O 97%", "motion": "stretches Sb–O symmetrically"}, {"frequency_cm-1": 739, "symmetry": "Au", "relative_intensity": 1, "raman_active": false, "kinetic_energy": "O 93%", "motion": "stretches Sb–O symmetrically"}, {"frequency_cm-1": 741, "symmetry": "Ag", "relative_intensity": null, "raman_active": true, "kinetic_energy": "O 95%", "motion": "stretches Sb–O symmetrically"}, {"frequency_cm-1": 747, "symmetry": "Ag", "relative_intensity": null, "raman_active": true, "kinetic_energy": "O 95%", "motion": "stretches Sb–O symmetrically"}]}, "ground_state": {"method": "r²SCAN", "program": "dft", "energy_above_hull_meV_per_atom": 0, "magnetic_order": "none"}, "notes_on_the_results": {"notes": ["The second strongest line, at 379 cm⁻¹, is 96% as strong as the strongest, so a small error could make them change places.", "The Born charges, as means over directions and each element's atoms, are 2.71 for Ba, 2.74 for Sr, 4.12 for Sb and −2.12 for O. A line's dipole needn't follow from the mean Born charges, since their principal values run from −2.80 to −1.63 for O."]}, "run_times": {"this_property": ["r²SCAN DFPT Γ-point phonons, permittivity and Born charges with their ground state (30 atoms, 24 k-points, further k-points of its own for the field's response): 2.7 min on 16 vCPUs (AMD EPYC)."]}}